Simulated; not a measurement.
{"formula": "K4Ti2(O2)2F8·H2O", "space_group": "C2/c", "property": "Bader charges", "method": {"name": "r²SCAN, with Bader's analysis of the density", "program": "our DFT code", "known_error": "In our tests on over 100 crystals, our DFT code's and VASP's mean charges of an element differed by 0.01 e in the median, and by about 0.3 e at most, in perchlorates, where our DFT code's match a calculation with all the electrons."}, "notes": ["Sites are numbered by element in the order of the structure's list, and are given only where an element's atoms differ by 0.05 e or more.", "A Bader charge is not an oxidation state: in a salt it's usually smaller, and in an alloy it also counts how the atoms share the space.", "Our own script averages the atoms' charges, and gives any maximum of the density on a bond between two like atoms of a non-metal or metalloid to those atoms.", "The remaining notes are on the crystal's structure and ground state.", "In a wide-gap oxide of Ti, V, Nb, Ta, Mo or W, the gap in r²SCAN is typically 0 to 15% below the measured edge of absorption, by our tests."], "caution": "The crystal's structure or ground state is in some doubt; see the notes after the results.", "structure": {"cell": {"a": 17.396, "b": 6.557, "c": 12.321, "beta": 119.72}, "sites": [["K", "8f", 0.0723, 0.24, 0.1222], ["K", "8f", 0.1717, 0.2554, 0.8235], ["Ti", "8f", 0.1733, 0.3369, 0.5324], ["O", "4e", 0, 0.9783, 0.25], ["O", "8f", 0.0827, 0.3567, 0.5746], ["O", "8f", 0.1064, 0.1474, 0.5673], ["H", "8f", 0.0429, -0.0722, 0.8112], ["F", "8f", 0.0966, 0.3265, 0.3565], ["F", "8f", 0.1636, 0.3693, 0.0232], ["F", "8f", 0.2296, 0.0793, 0.514], ["F", "8f", 0.2339, 0.1384, 0.3016]], "relaxed_in": "r²SCAN", "starting_structure": "a measured one from the Crystallography Open Database"}, "values": {"mean_charges_e": {"K": 0.9, "Ti": 2.4, "O": -0.73, "H": 0.61, "F": -0.75}, "charges_of_unlike_sites_e": {"O1": -1.22, "O2": -0.61, "O3": -0.59}, "mean_basin_volumes_Å3": {"K": 19.3, "Ti": 6.6, "O": 15.8, "H": 2.0, "F": 15.2}}, "ground_state": {"method": "r²SCAN", "program": "our DFT code", "energy_above_hull_meV_per_atom": 83, "magnetic_order": "none"}, "notes_on_the_results": {"notes": ["The basins leave out 3% of the cell, where the density is under 0.001 electrons per bohr³.", "The remaining notes are on the crystal's structure and ground state.", "The crystal's relaxation moved far from the starting structure."]}, "run_times": {"this_property": ["Our DFT code, r²SCAN single point with Bader charges (42 atoms, 72 k-points): 24 s on 16 vCPUs (AMD EPYC)."]}}